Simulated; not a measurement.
{"formula": "LaGaAl", "space_group": "Pnma", "property": "electric field gradients and quadrupole couplings", "method": {"name": "r²SCAN", "program": "dft", "known_error": "In our tests on 74 crystals, 83 quadrupole couplings of various elements lay typically 10% from the measured ones, and within 25% four times in five, though small ones can be far off."}, "notes": ["The gradients are for atoms at rest. Vzz is the tensor's principal value of largest size. A coupling is the size of eQVzz/h, for the isotope's tabulated quadrupole moment Q (Stone, IAEA, INDC(NDS)-0833, 2021)."], "caution": "Some of these results are doubtful; see the notes after them.", "values": {"sites": {"La": {"Vzz_1e21_V_per_m2": -3.66, "asymmetry": 0.9, "isotope": "139La", "quadrupole_coupling_size_MHz": 18.2, "highest_NQR_line_MHz": 3.57}, "Ga": {"Vzz_1e21_V_per_m2": 5.61, "asymmetry": 0.28, "isotope": "69Ga", "quadrupole_coupling_size_MHz": 23.2, "highest_NQR_line_MHz": 11.7}, "Al": {"Vzz_1e21_V_per_m2": 1.51, "asymmetry": 0.5, "Vzz_axis": "at 70° to its shortest bond (to Ga)", "isotope": "27Al", "quadrupole_coupling_size_MHz": 5.36, "highest_NQR_line_MHz": 1.54}}}, "structure": {"cell": {"a": 7.367, "b": 4.345, "c": 8.8}, "sites": [["La", "4c", 0.008, 0.25, 0.1834], ["Ga", "4c", 0.2942, 0.25, 0.906], ["Al", "4c", 0.1558, 0.25, 0.5663]], "relaxed_in": "r²SCAN", "starting_structure": "a calculated one from the Alexandria database"}, "ground_state": {"method": "r²SCAN", "program": "dft", "energy_above_hull_meV_per_atom": 77, "magnetic_order": "none"}, "notes_on_the_results": {"notes": ["By Löwdin's projections, Al's p orbital along the axis of Vzz holds 0.66 electrons, and the two across it 0.70 each on average. These counts move charge from anions to cations, so they compare only between sites with like neighbours, and to about 0.03 electron. In our tests an imbalance of under 0.2 electron followed the gradient poorly.", "At La and Ga, a coarser mesh of k-points may change the gradient by up to a quarter, or by 0.04 × 10²¹ V/m² where it is small.", "Where the asymmetry is near 1, Vzz's sign and axis say little.", "The remaining notes are on the crystal's structure and ground state.", "The crystal lies 77 meV per atom above another structure of this formula, one built by analogy with a form of NdGaAl, in space group P-6m2."]}, "run_times": {"this_property": ["r²SCAN single point with electric field gradients, 2 runs (12 atoms): 5 s (320 k-points) and 21 s (660 k-points) on 16 vCPUs.", "r²SCAN single point (12 atoms, 320 k-points): 29 s on 16 vCPUs (Intel Xeon).", "Together these used 15 vCPU-minutes."]}}